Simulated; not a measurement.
{"series": "Ions by the loss of X from Si(SMe)X2, in the gas", "what_changes": "the ligand X", "about": "These values are gathered from the members' own records, and the series may have further members that aren't given here. A pair of members is compared in the methods that have both. The methods disagree on it if two put it in opposite orders, each by more than any stated margin, and it's otherwise too close to tell if one is within that margin. Signs are counted likewise. A percentage is null where the mean size is within the margin. Agreement between methods doesn't show that they're right.", "quantities": [{"quantity": "the threshold at 0 K of dissociative attachment, with the electron on what is lost, in eV", "methods_and_checks": ["A threshold is the least energy that an electron has to bring for the parts at rest, with no barrier or resonance calculated, and a negative one means that the step gives out energy. Single points in PySCF, in a triple-zeta basis with diffuse functions (quadruple zeta for CCSD(T)), on ωB97X-D3(BJ) structures, with a shared spin–orbit shift and, unless the value is vertical, zero-point energy. A member may never have been made. Each ion has the lowest form that any start reached. Other isomers weren't searched for, and may lie lower. Thresholds of attachment aren't checked against measurements."], "members": [{"member": "e⁻ + SiH2(SMe) → SiH(SMe) + H⁻ (X = H)", "ωB97M-V": 1.35, "PBE0-D3(BJ)": 1.7, "r²SCAN-D4": 1.73, "B2GP-PLYP-D3(BJ)": 1.71, "CCSD(T)": 1.49}, {"member": "e⁻ + SiMe2(SMe) → SiMe(SMe) + CH3⁻ (X = Me)", "ωB97M-V": 1.99, "PBE0-D3(BJ)": 2.34, "r²SCAN-D4": 2.33, "B2GP-PLYP-D3(BJ)": 2.18, "CCSD(T)": 2.06}, {"member": "e⁻ + SiF2(SMe) → SiF(SMe) + F⁻ (X = F)", "ωB97M-V": 1.13, "PBE0-D3(BJ)": 1.4, "r²SCAN-D4": 1.57, "B2GP-PLYP-D3(BJ)": 1.28, "CCSD(T)": 1.27}, {"member": "e⁻ + SiCl2(SMe) → SiCl(SMe) + Cl⁻ (X = Cl)", "ωB97M-V": -0.86, "PBE0-D3(BJ)": -0.55, "r²SCAN-D4": -0.48, "B2GP-PLYP-D3(BJ)": -0.68, "CCSD(T)": -0.76}], "agreement": {"margin": 0.05, "all methods": {"on_each_member's_sign": {"agree": 4, "disagree": 0}, "on_each_pair's_order": {"agree": 6, "disagree": 0}}, "PBE0-D3(BJ) against ωB97M-V": {"on_each_member's_sign": {"agree": 4, "disagree": 0}, "on_each_pair's_order": {"agree": 6, "disagree": 0}, "mean_difference": 0.32, "mean_absolute_difference_as_percent_of_the_mean_size": 24.0, "mean_absolute_difference_in_changes_between_members_as_percent_of_their_mean_size": 3.2}, "r²SCAN-D4 against ωB97M-V": {"on_each_member's_sign": {"agree": 4, "disagree": 0}, "on_each_pair's_order": {"agree": 6, "disagree": 0}, "mean_difference": 0.385, "mean_absolute_difference_as_percent_of_the_mean_size": 28.9, "mean_absolute_difference_in_changes_between_members_as_percent_of_their_mean_size": 3.4}, "B2GP-PLYP-D3(BJ) against ωB97M-V": {"on_each_member's_sign": {"agree": 4, "disagree": 0}, "on_each_pair's_order": {"agree": 6, "disagree": 0}, "mean_difference": 0.22, "mean_absolute_difference_as_percent_of_the_mean_size": 16.5, "mean_absolute_difference_in_changes_between_members_as_percent_of_their_mean_size": 7.3}, "CCSD(T) against ωB97M-V": {"on_each_member's_sign": {"agree": 4, "disagree": 0}, "on_each_pair's_order": {"agree": 6, "disagree": 0}, "mean_difference": 0.113, "mean_absolute_difference_as_percent_of_the_mean_size": 8.4, "mean_absolute_difference_in_changes_between_members_as_percent_of_their_mean_size": 2.9}}}, {"quantity": "the threshold at 0 K of dissociative ionisation, in eV", "methods_and_checks": ["A threshold is the least energy that an electron has to bring for the parts at rest, with no barrier or resonance calculated, and a negative one means that the step gives out energy. Single points in PySCF, in a triple-zeta basis with diffuse functions (quadruple zeta for CCSD(T)), on ωB97X-D3(BJ) structures, with a shared spin–orbit shift and, unless the value is vertical, zero-point energy. A member may never have been made. Each ion has the lowest form that any start reached. Other isomers weren't searched for, and may lie lower. The check that follows covers only the members that are marked as within it. On 16 measured thresholds of dissociative ionisation (of halomethanes, three hydrides and three carbonyls), ωB97M-V is off by a mean of 0.25 eV (2.1%), which passes the limit of 3% that was set beforehand, as do its trends."], "members": [{"member": "e⁻ + SiH2(SMe) → SiH(SMe)⁺ + H + 2 e⁻ (X = H)", "ωB97M-V": 10.64, "PBE0-D3(BJ)": 10.65, "r²SCAN-D4": 10.68, "B2GP-PLYP-D3(BJ)": 10.6, "CCSD(T)": 10.74}, {"member": "e⁻ + SiMe2(SMe) → SiMe(SMe)⁺ + CH3 + 2 e⁻ (X = Me)", "ωB97M-V": 10.03, "PBE0-D3(BJ)": 10.06, "r²SCAN-D4": 9.9, "B2GP-PLYP-D3(BJ)": 9.98, "CCSD(T)": 10.12}, {"member": "e⁻ + SiF2(SMe) → SiF(SMe)⁺ + F + 2 e⁻ (X = F)", "ωB97M-V": 13.51, "PBE0-D3(BJ)": 13.49, "r²SCAN-D4": 13.61, "B2GP-PLYP-D3(BJ)": 13.55, "CCSD(T)": 13.66}, {"member": "e⁻ + SiCl2(SMe) → SiCl(SMe)⁺ + Cl + 2 e⁻ (X = Cl)", "ωB97M-V": 11.52, "PBE0-D3(BJ)": 11.59, "r²SCAN-D4": 11.59, "B2GP-PLYP-D3(BJ)": 11.49, "CCSD(T)": 11.56}], "agreement": {"margin": 0.05, "all methods": {"on_each_member's_sign": {"agree": 4, "disagree": 0}, "on_each_pair's_order": {"agree": 6, "disagree": 0}}, "PBE0-D3(BJ) against ωB97M-V": {"on_each_member's_sign": {"agree": 4, "disagree": 0}, "on_each_pair's_order": {"agree": 6, "disagree": 0}, "mean_difference": 0.0225, "mean_absolute_difference_as_percent_of_the_mean_size": 0.3, "mean_absolute_difference_in_changes_between_members_as_percent_of_their_mean_size": 2.6}, "r²SCAN-D4 against ωB97M-V": {"on_each_member's_sign": {"agree": 4, "disagree": 0}, "on_each_pair's_order": {"agree": 6, "disagree": 0}, "mean_difference": 0.02, "mean_absolute_difference_as_percent_of_the_mean_size": 0.7, "mean_absolute_difference_in_changes_between_members_as_percent_of_their_mean_size": 6.4}, "B2GP-PLYP-D3(BJ) against ωB97M-V": {"on_each_member's_sign": {"agree": 4, "disagree": 0}, "on_each_pair's_order": {"agree": 6, "disagree": 0}, "mean_difference": -0.02, "mean_absolute_difference_as_percent_of_the_mean_size": 0.4, "mean_absolute_difference_in_changes_between_members_as_percent_of_their_mean_size": 2.5}, "CCSD(T) against ωB97M-V": {"on_each_member's_sign": {"agree": 4, "disagree": 0}, "on_each_pair's_order": {"agree": 6, "disagree": 0}, "mean_difference": 0.095, "mean_absolute_difference_as_percent_of_the_mean_size": 0.8, "mean_absolute_difference_in_changes_between_members_as_percent_of_their_mean_size": 3.0}}}, {"quantity": "the threshold at 0 K of dissociative attachment, with the electron on what remains, in eV", "methods_and_checks": ["A threshold is the least energy that an electron has to bring for the parts at rest, with no barrier or resonance calculated, and a negative one means that the step gives out energy. Single points in PySCF, in a triple-zeta basis with diffuse functions (quadruple zeta for CCSD(T)), on ωB97X-D3(BJ) structures, with a shared spin–orbit shift and, unless the value is vertical, zero-point energy. A member may never have been made. Each ion has the lowest form that any start reached. Other isomers weren't searched for, and may lie lower. Thresholds of attachment aren't checked against measurements."], "members": [{"member": "e⁻ + SiH2(SMe) → SiH(SMe)⁻ + H (X = H)", "ωB97M-V": 1.5, "PBE0-D3(BJ)": 1.48, "r²SCAN-D4": 1.53, "B2GP-PLYP-D3(BJ)": 1.55, "CCSD(T)": 1.5}, {"member": "e⁻ + SiMe2(SMe) → SiMe(SMe)⁻ + CH3 (X = Me)", "ωB97M-V": 1.68, "PBE0-D3(BJ)": 1.72, "r²SCAN-D4": 1.59, "B2GP-PLYP-D3(BJ)": 1.7, "CCSD(T)": 1.63}, {"member": "e⁻ + SiF2(SMe) → SiF(SMe)⁻ + F (X = F)", "ωB97M-V": 4.02, "PBE0-D3(BJ)": 3.96, "r²SCAN-D4": 4.15, "B2GP-PLYP-D3(BJ)": 4.12, "CCSD(T)": 4.08}, {"member": "e⁻ + SiCl2(SMe) → SiCl(SMe)⁻ + Cl (X = Cl)", "ωB97M-V": 1.91, "PBE0-D3(BJ)": 1.97, "r²SCAN-D4": 2.05, "B2GP-PLYP-D3(BJ)": 1.95, "CCSD(T)": 1.85}], "agreement": {"margin": 0.05, "all methods": {"on_each_member's_sign": {"agree": 4, "disagree": 0}, "on_each_pair's_order": {"agree": 6, "disagree": 0}}, "PBE0-D3(BJ) against ωB97M-V": {"on_each_member's_sign": {"agree": 4, "disagree": 0}, "on_each_pair's_order": {"agree": 6, "disagree": 0}, "mean_difference": 0.005, "mean_absolute_difference_as_percent_of_the_mean_size": 2.0, "mean_absolute_difference_in_changes_between_members_as_percent_of_their_mean_size": 5.4}, "r²SCAN-D4 against ωB97M-V": {"on_each_member's_sign": {"agree": 4, "disagree": 0}, "on_each_pair's_order": {"agree": 6, "disagree": 0}, "mean_difference": 0.0525, "mean_absolute_difference_as_percent_of_the_mean_size": 4.3, "mean_absolute_difference_in_changes_between_members_as_percent_of_their_mean_size": 10.1}, "B2GP-PLYP-D3(BJ) against ωB97M-V": {"on_each_member's_sign": {"agree": 4, "disagree": 0}, "on_each_pair's_order": {"agree": 6, "disagree": 0}, "mean_difference": 0.0525, "mean_absolute_difference_as_percent_of_the_mean_size": 2.3, "mean_absolute_difference_in_changes_between_members_as_percent_of_their_mean_size": 3.2}, "CCSD(T) against ωB97M-V": {"on_each_member's_sign": {"agree": 4, "disagree": 0}, "on_each_pair's_order": {"agree": 6, "disagree": 0}, "mean_difference": -0.0125, "mean_absolute_difference_as_percent_of_the_mean_size": 1.9, "mean_absolute_difference_in_changes_between_members_as_percent_of_their_mean_size": 5.3}}}]}